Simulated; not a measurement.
{"formula": "Cu2MnSnTe4", "space_group": "I-42m", "property": "band gap and magnetic moments under pressure", "method": {"name": "r²SCAN+rVV10, from cells of slightly less and more volume with the shape and atoms relaxed, at 0 K", "program": "dft", "known_error": "In our tests of r²SCAN on nine mostly stiff crystals without moments, the gap's dE/d ln V was on average 1.0 eV from the measured one and its dE/dP 7 meV per GPa, though a soft crystal's error per GPa can be many times that, and those tests say nothing of a magnet's slopes."}, "notes": ["The remaining notes are on the crystal's structure and ground state.", "The ground state's band edges weren't searched for again with spin–orbit coupling, so its gap with that may be too wide. The ground state's two gaps alone don't show whether spin–orbit coupling has inverted the bands.", "r²SCAN+rVV10 can choose the wrong magnetic order, or give one to a crystal that really has none."], "caution": "Some of these results are doubtful; see the notes after them.", "structure": {"cell": {"a": 6.143, "c": 12.247}, "sites": [["Cu", "4d", 0, 0.5, 0.25], ["Mn", "2a", 0, 0, 0], ["Sn", "2b", 0, 0, 0.5], ["Te", "8i", 0.2443, 0.2443, 0.1387]], "relaxed_in": "r²SCAN+rVV10", "starting_structure": "a calculated one from the Materials Project"}, "values": {"gap_slope_with_pressure_meV_per_GPa": 24.0, "gap_slope_with_log_volume_eV": -1.23, "least_direct_gap_slope_with_log_volume_eV": -1.23, "log_moment_slope_with_log_volume": 0.14, "hydrostatic_bulk_modulus_GPa": 51.1}, "ground_state": {"method": "r²SCAN+rVV10", "program": "dft", "energy_above_hull_meV_per_atom": 23, "band_gap_eV": 0.27, "band_gap_with_spin_orbit_eV": 0.15, "magnetic_order": "antiferromagnetic"}, "notes_on_the_results": {"notes": ["With 1% less and more volume (steps of 0.01 in ln V), and the shape and atoms relaxed, in the same magnetic order, the pressure changes by +0.52 and −0.50 GPa, which is a bulk modulus of 51.1 GPa. Each 1% of volume changes a by 0.35% and c by 0.30%.", "The r²SCAN+rVV10 gap changes by +12 meV when squeezed and by −13 meV when stretched, so dE/d ln V is −1.23 eV and dE/dP is 24.0 meV per GPa.", "The gap stays direct, so the least direct gap has nearly the same slope.", "The integral of the spin density's size, which is 0.62 μB per atom, changes by −0.14% when squeezed and by +0.14% when stretched, so d ln m/d ln V is 0.14.", "Spin–orbit coupling may invert the bands, and these values, which leave it out, could then be far off.", "The remaining notes are on the crystal's structure and ground state.", "Calculated moments can open a gap as narrow as this crystal's in one that is really a metal, as r²SCAN's do in TaSe₂, though a real gap may also be wider."]}, "run_times": {"this_property": ["r²SCAN+rVV10 relaxation in a fixed cell, 7 runs (16 atoms, 98 k-points, spin-polarised): from 45 s (1 step) to 94 s (5 steps) on 16 vCPUs (AMD EPYC), summing to 8.3 min.", "r²SCAN+rVV10 single point with band energies, 3 runs (16 atoms, 98 k-points, spin-polarised): from 81 s (bands at 102 k-points) to 3.0 min (bands at 105 k-points) on 16 vCPUs (AMD EPYC), summing to 6.0 min.", "Together these used 3.8 vCPU-hours."]}}